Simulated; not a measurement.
{"formula": "UOIBr", "space_group": "Pc", "property": "effective masses", "method": {"name": "r²SCAN+rVV10 without spin–orbit coupling or phonons, as the bare bands' conductivity masses, averaged over each edge's carriers at 300 K", "program": "The DFT code and BoltzTraP2 26.3.1"}, "notes": ["The layers lie in the bc plane.", "A carrier's mass is the harmonic mean over directions.", "The distance to the next band is the least at one k-point, among the states within 0.1 eV of the edge.", "A density-of-states mass is that of one band with both spins which would hold as many carriers.", "The moments are held in their order, which a real crystal may have lost at 300 K. Another order, even of nearly the same energy, can halve or double a heavy mass.", "Values are capped at 50 mₑ. A heavier mass is only rough, and the interpolation's noise can make it far too light.", "In reality an actinide's 5f bands are much changed by spin–orbit coupling and by correlation, which are left out, so the figures for any edge that is made of them are only a rough guide.", "Coordinates of k are in the reciprocal axes of the conventional cell.", "The remaining notes are on the crystal's structure and ground state.", "A partly filled 5f shell has several states in r²SCAN, and a calculation can end in one that is up to 0.1 eV per atom above the lowest, with another gap and another ranking of the magnetic orders. An order of the 5f electrons can distort a crystal far more here than it really does: in our tests it strained a cubic one by 3.5%.", "The ground state's moments on uranium are the spins alone, without the orbital moments that spin–orbit coupling brings. The real moments on uranium, and their order, may be quite different, or they may vanish.", "r²SCAN puts the filled 5f levels of uranium too high and the empty ones too low, so the real gap may be much wider than r²SCAN's, as it was by 1.5 to 2 eV in our tests of three dioxides.", "With spin–orbit coupling a gap in r²SCAN+rVV10 is usually too narrow, so it needn't be nearer the real one than the gap without.", "r²SCAN+rVV10 can choose the wrong magnetic order, or give one to a crystal that really has none."], "caution": "Some of these results are doubtful; see the notes after them.", "values": {"electron_mass_mₑ": 5.3, "electron_masses_by_direction_mₑ": {"along b": 3.6, "along c": 3.6, "normal to the bc plane": "over 50"}, "electron_mass_within_layers_mₑ": 3.6, "electron_density_of_states_mass_mₑ": 4.4, "effective_density_of_conduction_states_at_300_K_per_cm3": 2.3e+20, "conduction_bottom_at": "zone-boundary point k = (0.5, 0, 0)", "distance_to_the_next_conduction_band_of_its_spin_eV": 0.08, "distance_to_the_conduction_bottom_of_the_other_spin_eV": 0.85, "hole_mass_mₑ": 15, "hole_masses_by_direction_mₑ": {"along b": 9.8, "at 6° from c": 16, "at 6° from the normal to the bc plane": 36}, "hole_mass_within_layers_mₑ": 12, "hole_density_of_states_mass_mₑ": 8.6, "effective_density_of_valence_states_at_300_K_per_cm3": 6.4e+20, "valence_top_at": "zone-boundary point k = (0.5, 0, 0)", "distance_to_the_next_valence_band_of_its_spin_eV": 0.0, "distance_to_the_valence_top_of_the_other_spin_eV": 0.41}, "structure": {"cell": {"a": 7.994, "b": 3.891, "c": 6.926, "beta": 106.53}, "sites": [["U", "2a", 0, 0.233, 0], ["O", "2a", 0.0005, 0.2396, 0.6414], ["I", "2a", 0.304, 0.2575, 0.4139], ["Br", "2a", 0.7311, 0.2618, 0.2272]], "relaxed_in": "r²SCAN+rVV10", "starting_structure": "a calculated one from the Alexandria database"}, "ground_state": {"method": "r²SCAN+rVV10", "program": "dft", "energy_above_hull_meV_per_atom": 0, "magnetic_order": "ferromagnetic", "kind_of_order_is_decided_in_this_method": false}, "notes_on_the_results": {"notes": ["Electrons, whose edge lies at the zone-boundary point k = (0.5, 0, 0): 3.60 mₑ along b, 3.65 along c and 65 normal to the bc plane, with a harmonic mean of 5.28. Within the layers the mass runs from 3.60 mₑ along b to 3.65 along c, with a harmonic mean of 3.62. Their density-of-states mass, that of one band with both spins which would hold as many carriers as all their valleys do, is 4.39 mₑ. At the edge's own wavevector, the next band of its spin lies 0.32 eV higher. Among the states within 0.1 eV of the edge, that vertical distance falls to about 0.08 eV. The other spin's edge lies about 0.85 eV higher.", "HSE06 puts the conduction bottom at Γ, so the electrons' masses may differ from these.", "HSE06 puts the valence top at Γ, so the holes' masses may differ from these.", "The gap of these bands, 0.48 eV, is well under HSE06's, 1.83, so their edges may be other states than the real ones, or have other shapes.", "The remaining notes are on the crystal's structure and ground state.", "The crystal's relaxation began in space group R3m with 4 atoms in the primitive cell, and didn't keep that symmetry."], "on_the_method": {"known_error": "We have no test on magnets or on bands as narrow as its electrons' and holes', whose masses depend strongly on the functional, and whose real carriers often hop as small polarons."}}, "run_times": {"this_property": ["r²SCAN+rVV10 single point with band energies, 6 runs (8 atoms, 200 k-points, spin-polarised): from 28 s (bands at 14 k-points) to 73 s (bands at 273 k-points) on 16 vCPUs, summing to 5.4 min.", "BoltzTraP2, band interpolation and Boltzmann transport (8 atoms, 10 bands, 336 irreducible k-points): 8 s on 4 vCPUs (AMD EPYC).", "Together these used 86 vCPU-minutes."]}}